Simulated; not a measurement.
{"formula": "Mg5Ni3", "space_group": "C2/c", "property": "electric field gradients and quadrupole couplings", "method": {"name": "r²SCAN", "program": "our DFT code", "known_error": "In our tests on 74 crystals, 83 quadrupole couplings of various elements lay typically 10% from the measured ones, and within 25% four times in five, though small ones can be far off."}, "notes": ["The gradients are for atoms at rest. Vzz is the tensor's principal value of largest size. A coupling is the size of eQVzz/h, for the isotope's tabulated quadrupole moment Q (Stone, IAEA, INDC(NDS)-0833, 2021). A site's number counts its element's sites in the structure's order."], "caution": "Some of these results are doubtful; see the notes after them.", "structure": {"cell": {"a": 10.813, "b": 9.89, "c": 5.277, "beta": 114.79}, "sites": [["Mg", "4e", 0, 0.0165, 0.25], ["Mg", "8f", 0.0809, 0.2868, 0.5623], ["Mg", "8f", 0.2171, 0.4326, 0.2138], ["Ni", "4e", 0, 0.5053, 0.25], ["Ni", "8f", 0.1653, 0.1778, 0.0782]], "relaxed_in": "r²SCAN", "starting_structure": "a calculated one from the Alexandria database"}, "values": {"sites": {"Mg1": {"Vzz_1e21_V_per_m2": 0.67, "asymmetry": 0.08, "Vzz_axis": "at 35° to its shortest bond (to Mg)", "isotope": "25Mg", "quadrupole_coupling_size_MHz": 3.22, "highest_NQR_line_MHz": 0.966}, "Mg2": {"Vzz_1e21_V_per_m2": 0.84, "asymmetry": 0.91, "Vzz_axis": "at 38° to its shortest bond (to Ni)", "isotope": "25Mg", "quadrupole_coupling_size_MHz": 4.03, "highest_NQR_line_MHz": 1.08}, "Mg3": {"Vzz_1e21_V_per_m2": 1.25, "asymmetry": 0.7, "Vzz_axis": "at 85° to its shortest bond (to Ni)", "isotope": "25Mg", "quadrupole_coupling_size_MHz": 6.01, "highest_NQR_line_MHz": 1.67}, "Ni1": {"Vzz_1e21_V_per_m2": -5.74, "asymmetry": 0.1, "isotope": "61Ni", "quadrupole_coupling_size_MHz": 22.5, "highest_NQR_line_MHz": 11.3}, "Ni2": {"Vzz_1e21_V_per_m2": -2.85, "asymmetry": 0.06, "isotope": "61Ni", "quadrupole_coupling_size_MHz": 11.2, "highest_NQR_line_MHz": 5.58}}}, "ground_state": {"method": "r²SCAN", "program": "our DFT code", "energy_above_hull_meV_per_atom": 94, "magnetic_order": "none"}, "notes_on_the_results": {"notes": ["The gradient at Ni1 and Ni2 is less sure than the known error says. In our repeats of gradients over 0.3 × 10²¹ V/m² that passed our other checks, our DFT code's and VASP's sizes differed by over a quarter at 17 of 48 sites of Ni and 12 of 44 of Ir, against 4% of all others.", "At Ni1 and Ni2, a coarser mesh of k-points may change the gradient by up to a quarter, or by 0.04 × 10²¹ V/m² where it is small.", "Where the asymmetry is near 1, Vzz's sign and axis say little."]}, "run_times": {"this_property": ["Our DFT code, r²SCAN single point with electric field gradients, 2 runs (16 atoms): 34 s (360 k-points) and 58 s (768 k-points) on 16 vCPUs (Intel Xeon)."]}}